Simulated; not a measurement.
{"formula": "Ba3SrCa2Te6", "space_group": "C2/m", "property": "lattice thermal conductivity", "of": {"temperature_K": 300}, "method": {"name": "the phonons' Boltzmann equation with three-phonon, four-phonon and isotope scattering, and wave-like tunnelling between branches, on forces from r²SCAN+rVV10", "program": "The DFT code, phono3py 4.13 and FourPhonon 1.3, with our own scripts for the force constants", "known_error": "In our test of r²SCAN near 300 K on 44 crystals that are bonded in three dimensions, it lay typically 13% above single crystals' measured values and 50% above polycrystals', and one in ten was off by a factor of 2."}, "notes": ["Ba and Sr are ordered here on sites with like surroundings, over which a real sample may mix them at random. The conductivity is the ordered model's. Scattering by disorder is left out, so the disordered alloy's may be several times lower, above all where it mixes unlike masses.", "The conductivity is a mean over directions, for the perfect lattice as it is at 0 K, whether or not that survives to this temperature.", "The force constants were fitted to the forces in 118 randomly displaced supercells, with Born charges found by perturbation theory with r²SCAN.", "The strongest bonds set the cubic forces' share, which says little of a loosely held atom.", "The carriers' medians are weighted by the heat that each mode carries, and that of the free path needn't be the product of the other two. These medians follow whichever modes still carry the heat, so more scattering can raise them.", "Branches are counted from the lowest at each wavevector.", "The phonons' mesh has 630 wavevectors, and a listed mode's share of the heat is that of all its equivalent wavevectors together. The modes nearest Γ also stand for the longer waves that the mesh misses, so their shares, and those of the lowest frequencies, depend on the mesh.", "Tunnelling between branches is in the conductivity, and is left out of the shares of the heat and of the medians.", "An element's sites are numbered in the order in which the structure lists them.", "Wavevectors q are in the reciprocal axes of the conventional cell.", "The values leave out spin–orbit coupling.", "The remaining notes are on the crystal's structure and ground state.", "The gap in r²SCAN+rVV10 is typically 20 to 30% too narrow, by our tests.", "With spin–orbit coupling a gap in r²SCAN+rVV10 is usually too narrow, so it needn't be nearer the real one than the gap without."], "structure": {"cell": {"a": 20.774, "b": 4.76, "c": 9.539, "beta": 103.43}, "sites": [["Ba", "2a", 0, 0, 0], ["Ba", "4i", 0.3341, 0, 0.6678], ["Sr", "2c", 0, 0, 0.5], ["Ca", "4i", 0.3321, 0, 0.165], ["Te", "4i", 0.1645, 0, 0.5994], ["Te", "4i", 0.1722, 0, 0.0693], ["Te", "4i", 0.4934, 0, 0.2552]], "relaxed_in": "r²SCAN+rVV10", "starting_structure": "a calculated one from the Alexandria database"}, "values": {"conductivity_W_per_m_K": 4.3, "conductivity_by_axis_W_per_m_K": {"a": 4.5, "b": 4.3, "c": 4.2}, "principal_conductivities_W_per_m_K": [4.1, 4.3, 4.6], "isotopically_pure_conductivity_W_per_m_K": 4.4, "conductivity_in_100_nm_grains_W_per_m_K": 2.8, "conductivity_by_axis_within_one_100_nm_grain_W_per_m_K": {"a": 2.7, "b": 2.9, "c": 2.9}, "frequency_below_which_heat_is_carried_in_100_nm_grains_cm-1": {"50%": 51, "90%": 89}, "percent_of_heat_by_the_lowest_three_branches_in_100_nm_grains": 42, "lattice_thermal_diffusivity_mm2_per_s": 4.1, "isochoric_heat_capacity_MJ_per_m3_K": 1.06, "heat_carriers": {"median_free_path_nm": 31, "median_speed_km_per_s": 1.6, "median_lifetime_ps": 17, "percent_of_heat_capacity_that_carries_half_the_heat": 3.4}, "frequency_below_which_heat_is_carried_cm-1": {"50%": 42, "90%": 84}, "percent_of_heat_by_frequency_cm-1": {"0 to 10": 10, "10 to 20": 11, "20 to 30": 13, "30 to 40": 14, "40 to 50": 16, "50 to 60": 10, "60 to 70": 6, "70 to 80": 7, "80 to 90": 7, "90 to 100": 3, "over 100": 3}, "percent_of_heat_by_branch": {"1": 30, "2": 16, "3": 12, "4": 7, "5": 4, "6": 3, "7 to 36": 29}, "modes_that_carry_the_most_heat": [{"branch": 2, "at": "q = (1/3, 0, 0)", "equivalent_wavevectors": 2, "frequency_cm-1": 10, "speed_km_per_s": 1.7, "lifetime_ps": 740, "percent_of_heat": 3.0}, {"branch": 1, "at": "q = (0, 1/15, 0)", "equivalent_wavevectors": 2, "frequency_cm-1": 8, "speed_km_per_s": 1.7, "lifetime_ps": 880, "percent_of_heat": 2.9}, {"branch": 1, "at": "q = (1/3, 0, 0)", "equivalent_wavevectors": 2, "frequency_cm-1": 9, "speed_km_per_s": 1.6, "lifetime_ps": 750, "percent_of_heat": 2.9}, {"branch": 1, "at": "q = (0, 1/15, 1/7)", "equivalent_wavevectors": 4, "frequency_cm-1": 12, "speed_km_per_s": 1.6, "lifetime_ps": 420, "percent_of_heat": 2.5}, {"branch": 1, "at": "q = (1/3, 1/15, −1/7)", "equivalent_wavevectors": 4, "frequency_cm-1": 14, "speed_km_per_s": 1.7, "lifetime_ps": 360, "percent_of_heat": 2.3}, {"branch": 1, "at": "q = (1/3, 1/15, 1/7)", "equivalent_wavevectors": 4, "frequency_cm-1": 16, "speed_km_per_s": 1.6, "lifetime_ps": 230, "percent_of_heat": 1.2}, {"branch": 2, "at": "q = (0, 1/15, 1/7)", "equivalent_wavevectors": 4, "frequency_cm-1": 12, "speed_km_per_s": 2.1, "lifetime_ps": 120, "percent_of_heat": 1.1}, {"branch": 1, "at": "q = (2/3, 1/15, −1/7)", "equivalent_wavevectors": 4, "frequency_cm-1": 20, "speed_km_per_s": 1.6, "lifetime_ps": 210, "percent_of_heat": 1.0}], "heat_capacity_weighted_anharmonic_linewidth_percent_of_frequency": 1.3, "cubic_forces_at_classical_thermal_displacements_percent_of_harmonic": 20, "four_phonon_percent_of_heat_carrying_phonons_scattering": 10, "tunnelling_percent_of_conductivity": 4}, "ground_state": {"method": "r²SCAN+rVV10", "program": "dft", "energy_above_hull_meV_per_atom": 23, "magnetic_order": "none"}, "notes_on_the_results": {"notes": ["The direction of the lowest principal value lies 11° from the normal to a and b.", "The conductivity would be 12% higher without four-phonon scattering, and 2% lower in the relaxation-time approximation.", "Our own correction for the longest sound waves, which phono3py's mesh samples poorly, gives 8% of the conductivity.", "The grains' walls are taken to scatter every phonon. The conductivity in grains includes 0.19 W/(m K) of tunnelling, which was calculated again with the walls' scattering added to the modes' widths. The values by axis within one grain include tunnelling.", "Tunnelling isn't calculated again for the mean values without four-phonon scattering and with one isotope of each element, but is held at 0.18 W/(m K).", "By the fitted force constants, the lowest optical mode at Γ is 41 cm⁻¹, moving the atoms mostly along c, with 53% of its kinetic energy on Te (33% on Te3 and 10% on Te2), 34% on Ba (21% on Ba1 and 13% on Ba2) and 10% on Sr; and the lowest mode of the waves that double the cell, at the zone-boundary point q = (1, 0, 0), is 26 cm⁻¹, moving the atoms mostly along b, with 54% of its kinetic energy on Te (37% on Te3 and 10% on Te1), 31% on Ba (21% on Ba1 and 10% on Ba2) and 13% on Sr. Under 40 cm⁻¹ the fit can be off by tens of cm⁻¹, and can hide a weak instability. A mode can be low because its atoms are heavy, so these shares needn't show which atom is held most loosely.", "A separate calculation of its harmonic spectrum, by frozen waves, found no imaginary mode at its own wavevectors."]}, "run_times": {"this_property": ["Drawing of randomly displaced supercells: 1 s on 4 vCPUs (AMD EPYC).", "r²SCAN+rVV10 single point, 122 runs: from 9 s (36 atoms, 4 k-points) to 41 s (60 atoms, 8 k-points) on 16 vCPUs (AMD EPYC), summing to 36 min.", "r²SCAN DFPT permittivity and Born charges with their ground state (12 atoms, 36 k-points, further k-points of its own for the field's response): 88 s on 16 vCPUs (AMD EPYC).", "phono3py and FourPhonon, phonon Boltzmann transport with three-phonon scattering and randomly sampled four-phonon processes, after a fit of force constants to given forces (12 atoms, 630 three-phonon q-points): 5.2 min on 16 vCPUs (AMD EPYC).", "Together these used 12 vCPU-hours."]}}